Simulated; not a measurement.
{"formula": "HgPt2Se3", "space_group": "P-3m1", "property": "band gap", "method": {"name": "HSE06, without phonons or spin–orbit coupling, but for the values that name the coupling", "program": "dft", "known_error": "In our tests HSE06 closed several narrow gaps, of up to 0.3 eV, and an optical one of 0.75 eV. A zero can also be false where the real crystal has a lower symmetry."}, "notes": ["The calculation keeps the crystal's symmetry, so it could miss a gap that needs orbitals or charges to order, or atoms to pair."], "values": {"band_gap_eV": 0.0, "band_gap_with_spin_orbit_eV": 0.0}, "structure": {"cell": {"a": 7.433, "c": 5.399}, "sites": [["Hg", "2d", "1/3", "2/3", 0.3475], ["Pt", "1a", 0, 0, 0], ["Pt", "3e", 0.5, 0, 0], ["Se", "6i", 0.1723, 0.8277, 0.7639]], "relaxed_in": "r²SCAN", "starting_structure": "a calculated one from the Materials Project"}, "ground_state": {"method": "r²SCAN", "program": "dft", "energy_above_hull_meV_per_atom": 0, "band_gap_eV": 0.0, "band_gap_with_spin_orbit_eV": 0.0, "magnetic_order": "none"}, "notes_on_the_results": {"notes": ["The valence and conduction bands overlap, by at least 0.56 eV.", "When HSE06 is made self-consistent with spin–orbit coupling, any gap is still under 0.05 eV."]}, "run_times": {"this_property": ["HSE06 single point with band energies (12 atoms, 80 k-points, bands at 7 k-points): 1.8 min on 16 vCPUs (Intel Xeon).", "HSE06 single point (12 atoms, 80 k-points): 53 s on 16 vCPUs (AMD EPYC).", "HSE06+SOC single point with band energies (12 atoms, 80 k-points, bands at 3 k-points): 6.9 min on 32 vCPUs (AMD EPYC).", "Together these used 4.4 vCPU-hours."]}}